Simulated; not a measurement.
{"formula": "AgScS2", "space_group": "P-3m1", "property": "effective masses", "method": {"name": "r²SCAN without spin–orbit coupling or phonons, as the bare bands' conductivity masses, averaged over each edge's carriers at 300 K", "program": "The DFT code and BoltzTraP2 26.3.1", "known_error": "In our tests against HSE06 with spin–orbit coupling, r²SCAN's mean masses were 8% off for the electrons of 12 semiconductors and 13% off for the holes of nine, which were mostly too light."}, "notes": ["A carrier's mass is the harmonic mean over directions.", "The distance to the next band is the least at one k-point, among the states within 0.1 eV of the edge.", "Spin–orbit coupling splits a degenerate valence top, and can make the holes' density-of-states mass lighter.", "The remaining notes are on the crystal's structure and ground state.", "r²SCAN puts Cu's and Ag's filled d levels too high, so such a compound's gap is typically 0.6 to 1.1 eV too narrow, and can close."], "values": {"electron_mass_mₑ": 0.61, "electron_masses_by_direction_mₑ": {"in the ab plane": 0.55, "along c": 0.76}, "electron_density_of_states_mass_mₑ": 1.4, "effective_density_of_conduction_states_at_300_K_per_cm3": 4e+19, "conduction_bottom_at": "L", "distance_to_the_next_conduction_band_eV": 1.74, "hole_mass_mₑ": 0.49, "hole_masses_by_direction_mₑ": {"in the ab plane": 0.44, "along c": 0.6}, "hole_density_of_states_mass_mₑ": 0.93, "effective_density_of_valence_states_at_300_K_per_cm3": 2.3e+19, "valence_top_at": "A", "distance_to_the_next_valence_band_eV": 0.0}, "structure": {"cell": {"a": 3.718, "c": 6.434}, "sites": [["Ag", "1a", 0, 0, 0], ["Sc", "1b", 0, 0, 0.5], ["S", "2d", "1/3", "2/3", 0.2739]], "relaxed_in": "r²SCAN", "starting_structure": "a calculated one from the Open Quantum Materials Database"}, "ground_state": {"method": "r²SCAN", "program": "dft", "energy_above_hull_meV_per_atom": 0, "magnetic_order": "none"}, "notes_on_the_results": {"notes": ["Two bands meet at the valence top."]}, "run_times": {"this_property": ["r²SCAN single point with band energies, 5 runs (4 atoms, 144 k-points): from 4 s (bands at 94 k-points) to 7 s (bands at 320 k-points) on 4 vCPUs (AMD EPYC), summing to 29 s.", "BoltzTraP2, band interpolation and Boltzmann transport (4 atoms, 3 bands, 595 irreducible k-points): 13 s on 4 vCPUs (AMD EPYC).", "Together these used 2.8 vCPU-minutes."]}}